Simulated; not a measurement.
{"formula": "Co3Ni4Pt2", "space_group": "C2/m", "property": "plasma frequency and Fermi velocity", "method": {"name": "r²SCAN", "program": "The DFT code and BoltzTraP2 26.3.1", "known_error": "In our tests on 28 metals, its plasma frequencies missed the measured ones by 13% in the median and were mostly too high, most of all in the magnets Fe and FeSn, at 1.7 and 2.6 times the measured."}, "notes": ["BoltzTraP2 interpolated the bands from 11740 irreducible k-points. The sums over the Fermi surface are at 300 K, without spin–orbit coupling. The plasma frequency is Drude's, unscreened. All electrons are taken to have one mean free path λ, which isn't calculated. Correlations that make electrons heavier are left out.", "These are the figures of the magnetic order that is given, and can change much with that order.", "The remaining notes are on the crystal's structure and ground state.", "r²SCAN puts the magnetic metals Cr, Fe and Co too low in energy beside many of their compounds, so one that has been made can seem unstable, most of all where that element is among its competing phases.", "r²SCAN can give a metal moments that are too large, or that the real one lacks, and can choose the wrong order."], "structure": {"cell": {"a": 8.007, "b": 3.62, "c": 7.696, "beta": 107.45}, "sites": [["Co", "2a", 0, 0, 0], ["Co", "4i", 0.3396, 0, 0.4483], ["Ni", "4i", -0.0011, 0, 0.3379], ["Ni", "4i", 0.3315, 0, 0.1096], ["Pt", "4i", 0.3338, 0, 0.7755]], "relaxed_in": "r²SCAN", "starting_structure": "a calculated one from the Alexandria database"}, "values": {"plasma_frequency_eV": 5.32, "rms_fermi_velocity_1e5_m_per_s": 3.89, "resistivity_times_mean_free_path_1e-16_ohm_m2": 9.41, "lowest_plasma_frequency_eV": 5.05, "highest_plasma_frequency_eV": 5.65, "resistivity_times_mean_free_path_along_best_axis_1e-16_ohm_m2": 8.32, "resistivity_times_mean_free_path_along_worst_axis_1e-16_ohm_m2": 10.2, "spin_polarisation_of_current_percent": 58}, "ground_state": {"method": "r²SCAN", "program": "dft", "energy_above_hull_meV_per_atom": 34, "magnetic_order": "ferromagnetic"}, "notes_on_the_results": {"notes": ["The plasma frequency is 5.65 eV at 16° from a, 5.25 at 16° from the normal to the ab plane and 5.05 along b, with a root mean square of 5.32.", "The resistivity times λ is 8.32 × 10⁻¹⁶ Ω m² at 3° from a, 9.98 along b and 10.2 at 3° from the normal to the ab plane, with a harmonic mean of 9.41.", "The mean plasma frequency is 4.73 eV for the majority spin and 2.44 eV for the minority spin, which add in squares. In these sums the two spins have 0.14 and 0.71 states per eV and atom, with root-mean-square velocities of 8.60 and 1.95 × 10⁵ m/s. With one relaxation time, the current's spin polarisation is 58%, in favour of the majority spin."]}, "run_times": {"this_property": ["r²SCAN single point with band energies, 49 runs (9 atoms, 960 k-points, spin-polarised): from 32 s (bands at 184 k-points) to 59 s (bands at 401 k-points) on 16 vCPUs (AMD EPYC), summing to 40 min.", "BoltzTraP2, band interpolation and Boltzmann transport, 3 runs (9 atoms): from 31 s (16 bands, 184 irreducible k-points) to 43 s (17 bands, 1,412 irreducible k-points) on 4 vCPUs, summing to 1.9 min.", "BoltzTraP2, band interpolation and Boltzmann transport, 2 runs (9 atoms, 17 bands): 66 s (4,016 irreducible k-points) and 7.4 min (11,740 irreducible k-points) on 32 vCPUs.", "Together these used 15 vCPU-hours."]}}